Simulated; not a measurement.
{"formula": "RbAgCrBr6", "space_group": "P312", "property": "magnetic ground state among collinear orders", "method": {"name": "r²SCAN+U+rVV10 (U = 1 eV on Cr)", "program": "dft", "known_error": "On oxides and halides with a U in our tests, it told rightly whether a magnet has a net moment or is an antiferromagnet in 158 of 184, missed measured ordered moments by 0.3 μB on average, and gave an order to 10 of 11 that really have none. Its competing phases and elements may have used any of our builds. Put on one zero, their energies agreed within 0.13 meV per atom in nine of ten, but about one magnetic run in fifty ended in another state."}, "notes": ["The moments are spins alone, and a site's is that within a sphere whose radius is about 0.4 of its atom's shortest bond.", "The polarisation is averaged over about 0.1 eV."], "caution": "Some of these results are doubtful; see the notes after them.", "values": {"magnetic_order": "ferrimagnetic", "kind_of_order_is_decided_in_this_method": false, "net_moment_μB_per_formula_unit": 2.0, "magnetisation_T": 0.078, "site_moments_μB": {"Ag": -0.28, "Cr": 2.9, "Br": -0.11}, "spin_polarisation_at_fermi_level_percent": 100, "whole_band_gap_of_the_insulating_spin_eV": 3.37, "list_of_orders": [{"order": "parallel spins on Cr with Ag opposed", "energy_meV_per_magnetic_atom": 0}, {"order": "spins opposed in none of the Cr–Cr pairs at 6.82 Å and all at 7.40 Å", "energy_meV_per_magnetic_atom": 1.7}, {"order": "spins opposed in none of the Cr–Cr pairs at 6.82 Å and half at 7.40 Å", "energy_meV_per_magnetic_atom": 18.6}, {"order": "spins opposed in 2/3 of the Cr–Cr pairs at 6.82 Å and all at 7.40 Å", "energy_meV_per_magnetic_atom": 25}]}, "structure": {"cell": {"a": 6.82, "c": 7.399}, "sites": [["Rb", "1a", 0, 0, 0], ["Ag", "1d", "1/3", "2/3", 0.5], ["Cr", "1f", "2/3", "1/3", 0.5], ["Br", "6l", 0.3818, 0.0245, 0.7006]], "relaxed_in": "r²SCAN+U+rVV10 (U = 1 eV on Cr)", "starting_structure": "a calculated one from the Alexandria database"}, "ground_state": {"method": "r²SCAN+U+rVV10", "program": "dft", "energy_above_hull_meV_per_atom": 96}, "notes_on_the_results": {"notes": ["By their coarse meshes of k-points, the list's energies can be several meV off.", "The magnetic order is undecided, since the lowest states are too close to rank with confidence. One of them has opposed spins and no net moment, and the values are for another.", "This is the lowest state found from 14 collinear starts. The list's distances and energies, per Cr, are from rougher runs with fewer k-points, on the structure relaxed from parallel spins. With the full k-points, and relaxed only where that promised a gain, the best other state whose large spins aren't parallel lies 1.8 meV per Cr higher. The list leaves out further states, from +18.8 up.", "The electrons with a U may settle in several states, and this is the lowest that a search found in this cell. A run that starts from free atoms' orbitals, with high parallel spins, ends instead in another metallic state. That lies 2 meV per atom above the lowest state that a search of the orbitals finds, with both on a starting guess that a learned potential had relaxed and DFT hadn't.", "It is a half-metal, with its gap in the minority spin.", "The crystal comes out as a metal with its U, which suits insulators: a U favours moments, and an order of charges or orbitals that would open a gap can be missed."]}}